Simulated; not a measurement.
{"formula": "C16H12I2", "space_group": "R-3m", "property": "electric field gradients and quadrupole couplings", "method": {"name": "r²SCAN+rVV10", "program": "dft", "known_error": "In our tests on 74 crystals, 83 quadrupole couplings of various elements lay typically 10% from the measured ones, and within 25% four times in five, though small ones can be far off."}, "notes": ["The gradients are for atoms at rest. Vzz is the tensor's principal value of largest size. A coupling is the size of eQVzz/h, for the isotope's tabulated quadrupole moment Q (Stone, IAEA, INDC(NDS)-0833, 2021). A site's number counts its element's sites in the structure's order.", "Spin–orbit coupling is left out, which can move the gradients at and beside I. In our tests it moved some heavy elements' by next to nothing, and Bi's in Bi₂Se₃ by over half.", "Our tests had no ²H. Where water or a CH₃, NH₃ or NH₄ group turns, a measured coupling is an average, and can be far smaller.", "The remaining notes are on the crystal's structure and ground state.", "In a crystal of molecules, the gap in r²SCAN+rVV10 was typically 35 to 45% narrower than by G₀W₀ in our tests."], "structure": {"cell": {"a": 8.641, "c": 15.485}, "sites": [["C", "6c", 0, 0, 0.0469], ["C", "6c", 0, 0, 0.2193], ["C", "18h", 0.0862, 0.9138, 0.1625], ["C", "18h", 0.0857, 0.9143, 0.8951], ["H", "18h", 0.1537, 0.8463, 0.9199], ["H", "18h", 0.1545, 0.8455, 0.1867], ["I", "6c", 0, 0, 0.3593]], "relaxed_in": "r²SCAN+rVV10", "starting_structure": "a measured one from the Crystallography Open Database"}, "values": {"sites": {"C1": {"Vzz_1e21_V_per_m2": -0.33, "asymmetry": 0.0}, "C2": {"Vzz_1e21_V_per_m2": 4.01, "asymmetry": 0.0}, "C3": {"Vzz_1e21_V_per_m2": 0.86, "asymmetry": 0.56}, "C4": {"Vzz_1e21_V_per_m2": -0.5, "asymmetry": 0.29}, "H1": {"Vzz_1e21_V_per_m2": 2.86, "asymmetry": 0.01, "isotope": "2H", "quadrupole_coupling_size_MHz": 0.197, "highest_NQR_line_MHz": 0.148}, "H2": {"Vzz_1e21_V_per_m2": 2.84, "asymmetry": 0.01, "isotope": "2H", "quadrupole_coupling_size_MHz": 0.196, "highest_NQR_line_MHz": 0.147}, "I": {"Vzz_1e21_V_per_m2": 94.0, "asymmetry": 0.0, "Vzz_axis": "along c (towards a neighbouring C)", "isotope": "127I", "quadrupole_coupling_size_MHz": 1564, "highest_NQR_line_MHz": 469}}}, "ground_state": {"method": "r²SCAN+rVV10", "program": "dft", "energy_above_hull_meV_per_atom": 524, "magnetic_order": "none"}, "notes_on_the_results": {"notes": ["By Löwdin's projections, I's p orbital along the axis of Vzz holds 1.21 electrons, and the two across it 1.95 each on average. These counts move charge from anions to cations, so they compare only between sites with like neighbours, and to about 0.03 electron. In our tests such counts followed large changes of a gradient, but not always those of about 10%.", "The remaining notes are on the crystal's structure and ground state.", "Its volume ends 7% smaller than in the measured structure from which it began. The calculation leaves out thermal and zero-point expansion."]}, "run_times": {"this_property": ["r²SCAN+rVV10 single point with electric field gradients (30 atoms, 175 k-points): 8 s on 16 vCPUs (AMD EPYC).", "r²SCAN+rVV10 single point (30 atoms, 175 k-points): 9 s on 16 vCPUs (AMD EPYC).", "Together these used 4.5 vCPU-minutes."]}}